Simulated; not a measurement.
{"formula": "C13H16N2S", "space_group": "P-1", "property": "orbital make-up of the electronic states", "method": {"name": "r²SCAN+rVV10, with Löwdin's projections of the states", "program": "our DFT code", "known_error": "In our tests on 61 crystals, our DFT code and VASP agreed within 0.05 eV on a centre and 1 point on a share nine times in ten, but another choice of orbitals often changes a share by 10 to 60% of itself, and typically moves a centre by 0.1 eV, or by 0.3 for an early metal's d and 0.7 for a metal's p."}, "notes": ["Our DFT code projects the states on free atoms' orbitals, made orthogonal by Löwdin's method, and our own script averages over energy, so counts and shares are approximate.", "A shell's centre is the mean energy of the middle 80% of its filled states, over all its element's atoms, and its marks are the means around their 10% and 90% points. Its count includes its share of the bonds, so a formally empty shell has one too.", "Energies are from the valence-band top, and states are counted down to −12 eV. A shell may have gaps between its marks, so its centre is a mean and needn't be a level. Weight in a distant band can pull a mark far out, and the centre too.", "The shares of the highest filled and the lowest empty state are means over any states that are degenerate with them. Those within 0.3 eV can differ, since a flatter band nearby can outweigh that state.", "The rest of the states lies in shells that aren't named, such as most elements' outer s, or in no orbital, as between the atoms.", "The remaining notes are on the crystal's structure and ground state.", "In a crystal of molecules, the gap in r²SCAN+rVV10 was typically 35 to 45% narrower than by G₀W₀ in our tests."], "caution": "Some of these results are doubtful; see the notes after them.", "values": {"filled_shells": {"C 2p": {"electrons_per_atom": 2.8, "centre_eV": -5.05, "lower_mark_eV": -9.2, "upper_mark_eV": -1.6}, "H 1s": {"electrons_per_atom": 0.7, "centre_eV": -5.54, "lower_mark_eV": -9.6, "upper_mark_eV": -3.4}, "N 2p": {"electrons_per_atom": 3.5, "centre_eV": -6.01, "lower_mark_eV": -10.8, "upper_mark_eV": -0.6}, "S 3p": {"electrons_per_atom": 4.4, "centre_eV": -1.24, "lower_mark_eV": -5.0, "upper_mark_eV": -0.2}}, "shares_within_0.3_eV_of_the_valence_band_top_percent": {"S 3p": 46, "C 2p": 33, "N 2p": 16, "H 1s": 2, "the rest": 3}, "shares_within_0.3_eV_of_the_conduction_band_bottom_percent": {"C 2p": 68, "N 2p": 11, "S 3p": 9, "H 1s": 3, "the rest": 9}, "shares_of_the_highest_filled_state_percent": {"C 2p": 52, "N 2p": 26, "S 3p": 17, "H 1s": 2, "the rest": 2}, "shares_of_the_lowest_empty_state_percent": {"C 2p": 71, "S 3p": 8, "N 2p": 8, "H 1s": 4, "the rest": 9}}, "structure": {"cell": {"a": 8.296, "b": 8.566, "c": 10.02, "alpha": 109.97, "beta": 102.89, "gamma": 107.19}, "sites": [["C", "2i", 0.0441, 0.4563, 0.2437], ["C", "2i", 0.0554, 0.4691, 0.8149], ["C", "2i", 0.1007, 0.1923, 0.8021], ["C", "2i", 0.127, 0.1578, 0.9291], ["C", "2i", 0.1889, 0.1448, 0.7021], ["C", "2i", 0.1972, 0.8255, 0.3144], ["C", "2i", 0.2316, 0.5639, 0.3597], ["C", "2i", 0.242, 0.0733, 0.9561], ["C", "2i", 0.2427, 0.577, 0.9305], ["C", "2i", 0.2333, 0.5828, 0.518], ["C", "2i", 0.3033, 0.0599, 0.7292], ["C", "2i", 0.3293, 0.0235, 0.8555], ["C", "2i", 0.3618, 0.4795, 0.3162], ["H", "2i", 0.0142, 0.6886, 0.79], ["H", "2i", 0.0567, 0.1964, 1.0053], ["H", "2i", 0.1432, 0.6459, 0.551], ["H", "2i", 0.1664, 0.1709, 0.6024], ["H", "2i", 0.1881, 0.4487, 0.5171], ["H", "2i", 0.2521, 0.5594, 0.0346], ["H", "2i", 0.2622, 0.0469, 0.056], ["H", "2i", 0.2793, 0.7205, 0.9593], ["H", "2i", 0.3423, 0.5368, 0.8892], ["H", "2i", 0.3193, 0.3435, 0.3109], ["H", "2i", 0.372, 0.0211, 0.6515], ["H", "2i", 0.365, 0.4691, 0.2053], ["H", "2i", 0.3698, 0.6665, 0.603], ["H", "2i", 0.418, 0.9558, 0.8742], ["H", "2i", 0.4279, 0.8282, 0.4328], ["H", "2i", 0.4983, 0.5633, 0.4009], ["N", "2i", 0.0179, 0.7206, 0.2282], ["N", "2i", 0.2964, 0.7454, 0.3634], ["S", "2i", 0.293, 0.0478, 0.3536]], "relaxed_in": "r²SCAN+rVV10", "starting_structure": "a measured one from the Crystallography Open Database"}, "ground_state": {"method": "r²SCAN+rVV10", "program": "our DFT code", "energy_above_hull_meV_per_atom": 151, "magnetic_order": "none"}, "notes_on_the_results": {"notes": ["What a shell has below the lowest energy that is counted, as in the 2s bands of N, O and F, is left out, so its count can be short. That limit may run through a band here, so the marks and centres of N 2p may depend on it.", "The remaining notes are on the crystal's structure and ground state.", "Its volume ends 7% smaller than in the measured structure from which it began. The calculation leaves out thermal and zero-point expansion."]}, "run_times": {"this_property": ["Our DFT code, r²SCAN+rVV10 single point with density of states (64 atoms, 48 k-points, 448-point k-mesh for the density of states): 2.5 min on 16 vCPUs (AMD EPYC)."]}}